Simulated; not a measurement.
{"formula": "Sr2Ca5Sn3N2", "space_group": "Cmmm", "property": "Bader charges", "method": {"name": "r²SCAN, with Bader's analysis of the density", "program": "our DFT code", "known_error": "In our tests on over 100 crystals, our DFT code's and VASP's mean charges of an element differed by 0.01 e in the median, and by about 0.3 e at most, in perchlorates, where our DFT code's match a calculation with all the electrons."}, "notes": ["Sites are numbered by element in the order of the structure's list, and are given only where an element's atoms differ by 0.05 e or more.", "A Bader charge is not an oxidation state: in a salt it's usually smaller, and in an alloy it also counts how the atoms share the space.", "Our own script averages the atoms' charges, and gives any maximum of the density on a bond between two like atoms of a non-metal or metalloid to those atoms.", "Electrons between the atoms, as in an electride, count as an atom's unless the density has a maximum there.", "The values leave out spin–orbit coupling."], "values": {"mean_charges_e": {"Sr": 1.32, "Ca": 1.35, "Sn": -1.78, "N": -2.05}, "charges_of_unlike_sites_e": {"Sn1": -2.48, "Sn2": -1.42}, "mean_basin_volumes_Å3": {"Sr": 19.6, "Ca": 15.4, "Sn": 50.0, "N": 20.9}}, "structure": {"cell": {"a": 5.13, "b": 24.237, "c": 4.954}, "sites": [["Sr", "4i", 0, 0.401, 0], ["Ca", "2a", 0, 0, 0], ["Ca", "4i", 0, 0.1981, 0], ["Ca", "4j", 0, 0.0947, 0.5], ["Sn", "2c", 0.5, 0, 0.5], ["Sn", "4j", 0, 0.2891, 0.5], ["N", "4i", 0, 0.1041, 0]], "relaxed_in": "r²SCAN", "starting_structure": "a calculated one from the Open Quantum Materials Database"}, "ground_state": {"method": "r²SCAN", "program": "our DFT code", "energy_above_hull_meV_per_atom": 26, "magnetic_order": "none"}, "run_times": {"this_property": ["Our DFT code, r²SCAN single point with Bader charges (12 atoms, 280 k-points): 21 s on 16 vCPUs (Intel Xeon)."]}}